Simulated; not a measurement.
{"formula": "Sc12Ni6Au", "space_group": "Im-3", "property": "Mössbauer parameters", "of": {"nucleus": "197Au"}, "method": {"name": "r²SCAN", "program": "dft", "known_error": "In our tests on ten salts, and no alloy, its splittings missed the measured ones by 0.4 mm/s on average, and by as much where they were small."}, "notes": ["The parameters are for atoms at rest. They are calculated with harder PAW data than usual. Velocities are for the γ ray of 77.3 keV.", "The hyperfine field rests on the calculated magnetic order, leaves out its orbital and dipolar parts, which can be as large, and isn't given as a value. It has hardly been tested at this nucleus, and may be several times off.", "The line was fitted to shifts from −1.47 to +2.45 mm/s, so one outside that range may be further off.", "The values leave out spin–orbit coupling."], "caution": "The crystal's structure or ground state is in some doubt; see the notes after the results.", "values": {"sites": {"Au": {"isomer_shift_mm_per_s": null, "quadrupole_splitting_mm_per_s": 0, "contact_hyperfine_field_T": null}}}, "structure": {"cell": {"a": 8.932}, "sites": [["Sc", "24g", 0, 0.186, 0.2943], ["Ni", "12e", 0.1307, 0, 0.5], ["Au", "2a", 0, 0, 0]], "relaxed_in": "r²SCAN", "starting_structure": "a calculated one from the Alexandria database"}, "ground_state": {"method": "r²SCAN", "program": "dft", "energy_above_hull_meV_per_atom": 38, "magnetic_order": "ferromagnetic", "kind_of_order_is_decided_in_this_method": false}, "notes_on_the_results": {"notes": ["At Au the isomer shift comes out as +4.73 mm/s.", "At Au the calculation gives a contact hyperfine field of −24.8 T, counted as positive along the crystal's net spin moment.", "By Löwdin's projections, Au's d orbitals hold 9.55 electrons. These counts move charge from anions to cations, so they compare only between sites with like neighbours, and to about 0.03 electron.", "The isomer shift is against a source in Pt, from the density at the nucleus by a straight line that is fitted to the measured shifts of 12 sites. It misses those by nearly a fifth of their range, so the shift isn't given as a value.", "The remaining notes are on the crystal's structure and ground state.", "The magnetic order is undecided, since a rougher run with opposed spins, which are slight within the atomic spheres, ended near or below parallel spins and wasn't followed up. DFT often gives a metal weak moments that the real one lacks, so this one's may not be real."]}, "run_times": {"this_property": ["r²SCAN single point with electric field gradients, 2 runs (19 atoms, spin-polarised, 800 eV cutoff): 80 s (256 k-points) and 2.6 min (500 k-points) on 16 vCPUs (Intel Xeon).", "r²SCAN single point (19 atoms, 256 k-points, spin-polarised): 28 s on 16 vCPUs (AMD EPYC).", "Together these used 71 vCPU-minutes."]}}